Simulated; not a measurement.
{"formula": "MnCoSi", "space_group": "Pnma", "property": "surface energy and work function", "of": {"face": "(0 0 1)", "termination": "Mn, with Si at 0.44 Å beneath it as cut"}, "method": {"name": "r²SCAN on a slab", "program": "dft", "known_error": "In our r²SCAN tests on four faces of Fe and Ni, work functions were 0.25 to 1.0 eV too low, and Fe's mean surface energy matched measurement; other magnets' are untested."}, "notes": ["The slab was started in the crystal's magnetic order, and no other was tried at the face.", "The surface stress is rough: in our test on one face of a metal, it went from 0.8 to 1.9 N/m with the mesh and the thickness.", "The moments are sizes, for each element's outermost atoms, however deep those lie. Each is within a sphere whose radius is about 0.4 of its atom's shortest bond, so a change in that bond at the face changes the value by that alone.", "The cut breaks 28.1 Mn–Co (2.64 to 2.73 Å), 18.8 Mn–Si (2.55 Å), 9.4 Co–Si (2.26 Å) and 9.4 Mn–Mn (3.01 Å) bonds per nm², for the two new faces together.", "The slab is bare and stoichiometric. A learned potential (PET-OMat) chose its cut and starting positions, from which r²SCAN relaxed it. A reconstruction may have been missed, and no other thickness was tried.", "The remaining notes are on the crystal's structure and ground state.", "r²SCAN can give a metal moments that are too large, or that the real one lacks, and can choose the wrong order.", "r²SCAN's large moments on Mn made several metals' volumes over 5% too large in our tests."], "structure": {"cell": {"a": 5.766, "b": 3.698, "c": 6.749}, "sites": [["Mn", "4c", 0.017, 0.25, 0.187], ["Co", "4c", 0.1612, 0.25, 0.5583], ["Si", "4c", 0.2755, 0.25, 0.8783]], "relaxed_in": "r²SCAN", "starting_structure": "a measured one from the Crystallography Open Database", "slab": {"atoms": 24, "thickness_A": 13.5, "surface_cell": {"a": 3.7, "b": 5.77, "gamma": 90.0}}}, "values": {"surface_energy_J_per_m2": 2.34, "work_function_eV": 3.99, "tensile_surface_stress_averaged_over_directions_N_per_m": 0.2, "outer_atoms_move_out_from_slab_middle_A": {"Mn": -0.16}, "moment_within_spheres_of_topmost_atoms_μB": {"Mn": 3.76, "Co": 1.05}, "their_moment_within_spheres_in_the_crystal_μB": {"Mn": 3.36, "Co": 0.83}}, "ground_state": {"method": "r²SCAN", "program": "dft", "energy_above_hull_meV_per_atom": 0, "magnetic_order": "ferromagnetic"}, "run_times": {"this_property": ["The learned potential PET-OMat, first guess at the structure, which DFT may not use (12 atoms): 8 s on 4 vCPUs (AMD EPYC).", "The learned potential PET-OMat, screening and relaxations of candidate slabs, 3 runs (at most 96 atoms): from 40 s (1 face) to 2.7 min (13 faces) on 16 vCPUs, summing to 4.2 min.", "r²SCAN relaxation in a fixed cell, 3 runs (spin-polarised, cell with vacuum): from 2.8 min (24 atoms, 60 k-points, 5 steps) to 11 min (24 atoms, 70 k-points, 4 steps) on 16 vCPUs, summing to 20 min.", "r²SCAN single point, 6 runs (spin-polarised): from 54 s (12 atoms, 1,620 k-points) to 5.5 min (36 atoms, 105 k-points, cell with vacuum) on 16 vCPUs, summing to 14 min.", "Together these used 10 vCPU-hours.", "These runs were for 3 cuts of its faces together."]}}